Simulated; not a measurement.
{"formula": "Cs2TaCl4F2", "space_group": "C2/m", "property": "refractive index and optical absorption", "method": {"name": "r²SCAN+rVV10 by independent particles, moved to HSE06's gap, without excitons, local fields, phonons or spin–orbit coupling", "program": "dft", "known_error": "We have no test on magnets, and in our tests on 54 other crystals with direct gaps over 1.2 eV, it missed the refractive index measured below the gap by 3% on average."}, "notes": ["In a magnet one shift for all transitions is crude, and those within an ion's own shell, which colour many such crystals, are missing.", "Spin–orbit coupling, which is left out, may change the gap and this spectrum.", "The onsets share the error of HSE06's gap. In our one test on a magnet of a 4d or 5d metal HSE06's gap was about 2 eV wider than the measured one, and in 44 magnetic insulators of 3d metals it missed by 0.7 eV on average.", "The remaining notes are on the crystal's structure and ground state.", "Without a U, the gap in r²SCAN+rVV10 of a compound with moments on an open d shell can be several times too narrow.", "The magnetic orders were compared without spin–orbit coupling, which is strong on Ta, and can change which is lowest.", "r²SCAN+rVV10 can choose the wrong magnetic order, or give one to a crystal that really has none."], "caution": "Some of these results are doubtful; see the notes after them.", "values": {"refractive_index_at_long_wavelengths": 1.68, "electronic_permittivity": 2.82, "refractive_index_at_589_nm": 1.71, "refractive_index_at_589_nm_by_polarisation": {"at 6° from a": 1.64, "along b": 1.74, "nearly perpendicular to the ab plane": 1.74}, "birefringence_at_long_wavelengths": 0.078, "birefringence_at_589_nm": 0.098, "abbe_number": null, "onset_of_direct_absorption_at_1_per_μm_eV": 2.83, "onset_above_band_gap_eV": 0.35, "onset_of_direct_absorption_at_10_per_μm_eV": 2.87, "direct_absorption_at_589_nm_per_μm": 0, "efficiency_of_an_ideal_solar_cell_0.5_μm_thick_by_direct_absorption_percent": 2.1}, "structure": {"cell": {"a": 9.613, "b": 10.295, "c": 7.079, "beta": 133.27}, "sites": [["Cs", "4g", 0, 0.221, 0], ["Ta", "2c", 0, 0, 0.5], ["Cl", "4h", 0, 0.2379, 0.5], ["Cl", "4i", 0.2752, 0, 0.9692], ["F", "4i", 0.1624, 0, 0.4338]], "relaxed_in": "r²SCAN+rVV10", "starting_structure": "a calculated one, made by putting other elements into a structure from the Materials Project or the Crystallography Open Database and relaxing it with the learned potential PET-OMat"}, "ground_state": {"method": "r²SCAN+rVV10", "program": "dft", "energy_above_hull_meV_per_atom": 18, "magnetic_order": "antiferromagnetic"}, "notes_on_the_results": {"notes": ["Every transition is moved up by 1.08 eV, which makes the least direct gap 2.48 eV, as in HSE06. That is also its band gap, to within 0.02 eV.", "The transition across r²SCAN+rVV10's least direct gap is forbidden or nearly so: its Kane energy 2|p|²/m is under 0.01 eV. No transition at that point up to 3.0 eV higher has a mean Kane energy of 1 eV.", "Direct absorption that is under 1 per μm, but can still matter in a thick piece, begins at the least direct gap of 2.48 eV.", "Some polarisation reaches 1 per μm at 2.82 eV, but from 2.97 to 5.67 eV none does, and only at 6.12 eV do they all. The first polarisation lies perpendicular to the ab plane and the last at 4° from a, 87° apart. In between, the strongest absorption falls back to 0.00 per μm, at 3.23 eV.", "Up to 9 eV, the mean ε₂, smoothed by 0.1 eV, has peaks of 0.43 at 2.9 eV and 2.7 at 6.4 eV.", "The mean index rises by 0.0391 from 656 to 486 nm, for an Abbe number of 18.1, which doesn't count, since the crystal absorbs at or near those wavelengths.", "Sunlight (AM1.5G) offers 6.6 mA/cm² above the band gap of 2.47 eV, of which a film 500 nm thick on a mirror, with no reflection at its front, absorbs 1.1. With only the radiative loss of a perfect absorber with that gap, a film's efficiency would be 2.1%.", "A weaker band lies below the main absorption, and the onset at 1 per μm may be either's."]}, "run_times": {"this_property": ["HSE06 single point with band energies (18 atoms, 16 k-points, bands at 3 k-points, spin-polarised): 93 s on 16 vCPUs (Intel Xeon).", "r²SCAN+rVV10 single point with independent-particle optics (18 atoms, 72 k-points, 36-point k-mesh for the optics, 174 bands, k·p interpolation between the k-points, spin-polarised): 79 s on 16 vCPUs (Intel Xeon).", "r²SCAN+rVV10 single point with independent-particle optics (18 atoms, 72 k-points, 1 k-point for the optics, 38 empty bands, spin-polarised): 53 s on 16 vCPUs (Intel Xeon).", "Together these used 60 vCPU-minutes."]}}